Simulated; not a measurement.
{"defect": "Cl in place of N", "place": "in the electrode's outer plane at interface 1", "stack": "monoclinic ZrO₂(010) between TiN(001) electrodes with 5.5 more O per nm²", "series": ["The electrode's outermost N site at interface 1, in a stack of monoclinic ZrO₂(010) between TiN(001) electrodes with 5.5 more O per nm², by what takes it", "Cl in place of N, in a stack of monoclinic ZrO₂(010) between TiN(001) electrodes with 5.5 more O per nm², by its depth"], "model": "The clean cell has 300 atoms and an area of 108 Å², with sides of 10.7 and 10.8 Å. It repeats the electrode and the oxide with no vacuum, so it's a shorted capacitor with two interfaces, whose outer planes of metal are 22.0 Å apart. The electrode is 5 atomic planes of rock-salt TiN(001). It's strained by +3.3% and −2.3% in the plane, to fit the oxide, which has r²SCAN's lattice. The oxide has 6 O atoms beyond its formula for each interface. From interface 1 to 2, its planes of 8 cations have 14, 16, 16, 16, 16, 16, 16 and 14 O atoms before, between and after them. The learned potential PET-MAD annealed its faces from 2200 K, with springs that kept the electrode whole and the layers from mixing. r²SCAN took the lowest of 3 such stacks, tried 14 local disturbances on it (none of the last round lowered it by over 0.06 eV), and relaxed its atoms and period. It is one model, and a real interface has many structures.", "method": "Plane-wave PAW DFT, with waves that fade out about a cutoff of 510 eV and end at 561, a shifted 2×2×1 k-mesh and 0.2 eV of Gaussian smearing, extrapolated to none. The meta-GGA r²SCAN relaxed all the atoms. The screened hybrid HSE06, the meta-GGA LAK and the GGA PBEsol are single points on its structures. Each functional's last run had a search for lower electronic states, and a free spin unless a note says otherwise. A hybrid gives the oxide the widest gap of these, and is the least suited to the metal. The learned potential PET-MAD relaxed 11 starts at this site. r²SCAN relaxed 3 of the resulting forms. Before r²SCAN's lowest form was chosen, another learned potential relaxed 64 distortions of the best so far, and r²SCAN relaxed 2 of the new forms that it gave. The lattice is the clean stack's. Every formation energy includes r²SCAN's step to a 4×4×1 mesh, which is +0.15 eV. The oxide's band edges are its bulk's in the same functional, lined up by the potential at its inner atoms. The cell is neutral, so any charge on the defect comes from the electrodes, whose Fermi level sets it. Every value is for this cell's 9.2 × 10¹³ defects per cm², with no correction to a lone defect. Inside the oxide that density favours smaller charges, lowers a positive defect's levels and raises a negative one's. No value has vibrations or temperature.", "known_errors": "Against 10 measured barriers for electrons, in stacks with stoichiometric interfaces, HSE06 was 1.34 eV off on average (42% of their size), mostly too low. That failed our check, as it did no better between like cases than predicting no change. Against 8 measured barriers for electrons, in stacks with oxidised interfaces, HSE06 was 0.80 eV off on average (25% of their size), mostly too low. That failed our check, as it did no better between like cases than predicting no change. A defect's shift of the barrier had the measured sign in 9 of 9 cases in HSE06, as a median over sites, though 7 of those medians were under 0.1 eV. No formation energy or size of a shift was checked. Where this model's barriers differ from a real gate's, a defect inside the oxide can take another charge there, and its energy differs by about its charge times that. In r²SCAN, doubling the cell's area (at one k-point) lowered the formation energies of charged defects inside the oxide by 0.07 to 0.21 eV in HfO₂ (four cases, averaging 3.5% of their mean size) and by 0.4 to 0.5 eV in SiO₂ (three, 23%). It moved two in amorphous Al₂O₃ by −0.1 and +0.7 eV, the second of which had rebuilt the small cell's glass, and two at an interface by up to 0.06 eV. A harder search, from other random starts, agreed within 0.02 eV in 22 of 23 sampled cases, and lowered one O vacancy in a glass by 1.4 eV (23%). Both used only PET-MAD. Further starts from another learned potential lowered 5 of 50 cases by over 0.1 eV, by a median of 0.4 eV (19%) and up to 4.8, and the method says whether this case had those. No search annealed, so a lower form can still be missed, above all in a glass.", "notes": ["In r²SCAN the bonding also changed over 5 Å from the defect (Ti118–O124), which is particular to this model, and the bands' shifts include that dipole.", "The barrier's shift is this form's, and not the defect's in general. In r²SCAN another form is 0.09 eV higher, and at this cell's density shifts it by −0.20 eV instead of −0.09."], "conventions": "A formation energy exchanges atoms with Cl₂ molecules and N₂ molecules. Edges and peaks count from the Fermi level, and the near atoms' places from the defect, with z rising through the oxide from interface 1 to 2. The barrier runs from the Fermi level to the oxide's conduction edge. The bands' shift fades towards a far electrode because the two are shorted. The barrier's shift follows that of the bands back to the nearer interface, and a positive one raises the electrode's effective work function.", "the_site_in_the_clean_stack_in_r²SCAN": [{"atom": "N100", "bonds_angstrom": ["Ti 2.04", "Ti 2.08", "Ti 2.15", "Ti 2.15", "Ti 2.22"], "bader_charge": -1.65}], "formation_energy_eV": {"HSE06": 0.97, "LAK": 1.49, "r²SCAN": 1.12, "PBEsol": 0.71}, "electron_barrier_of_the_clean_interface_eV": {"HSE06": 1.68, "LAK": 1.42, "r²SCAN": 1.39, "PBEsol": 1.18}, "shift_of_that_barrier_eV": {"HSE06": -0.05, "LAK": -0.09, "r²SCAN": -0.09, "PBEsol": -0.09}, "agreement_of_the_functionals": {"formation_energy": "the same sign in all, with a spread of 0.78 eV, or 73% of its mean size", "shift_of_the_barrier": "the same sign in all, with a spread of 0.04 eV, or 50% of its mean size"}, "relaxed_structure": {"r²SCAN": {"bonds_angstrom": {"Cl301": {"Ti104": 2.45, "Ti103": 2.46, "Ti85": 2.49, "Ti111": 2.49, "Ti112": 2.5}}, "new_bonds_between_host_atoms_angstrom": {"Ti104–O126": 2.02, "Ti118–O124": 2.28}, "largest_move_of_a_host_atom_angstrom": {"within 5 Å": 0.53, "beyond": 0.31}, "near_atoms_angstrom": {"Cl301": [0.0, 0.0, 0.0], "Ti104": [-2.4, 0.24, 0.4], "Ti103": [0.35, 2.41, 0.33], "Ti85": [0.03, -0.02, -2.49], "Ti111": [2.39, -0.68, -0.14], "Ti112": [-0.29, -2.48, -0.1], "O292": [1.05, 1.56, 1.99], "O121": [-1.77, 1.05, 1.94], "N101": [-2.29, -1.83, -0.35], "O290": [-0.31, -2.37, 1.76], "N99": [2.45, 1.65, -0.31], "N74": [-2.01, 0.38, -2.3], "O125": [2.33, -0.99, 1.76], "N73": [0.36, 2.05, -2.32], "N97": [-1.74, 2.59, -0.3], "N79": [2.12, -0.51, -2.27], "N80": [-0.25, -2.19, -2.3]}}}, "other_minima_without_the_electronic_search": {"r²SCAN": [{"eV_higher": 0.03, "bonded_to": "five Ti"}, {"eV_higher": 0.09, "bonded_to": "five Ti"}, {"eV_higher": 1.05, "bonded_to": "five Ti"}]}, "electrons": {"HSE06": {"oxide_edges_nearest_the_defect_in_the_clean_stack_eV": {"valence": -3.53, "conduction": 1.68}, "bader_charges": {"Cl301": -0.76, "Ti104": 2.12, "Ti103": 2.14, "Ti85": 1.86, "Ti111": 2.08, "Ti112": 2.06}, "their_changes_from_the_clean_stack": {"Ti104": -0.02, "Ti103": -0.03, "Ti85": -0.1, "Ti111": -0.03, "Ti112": -0.04}, "spin_on_the_near_atoms_muB": 0.05, "shift_of_the_oxide's_bands_eV_by_distance_from_that_interface": {"4 Å": -0.04, "8 Å": -0.04, "11 Å": -0.02, "14 Å": -0.01, "18 Å": -0.01}}, "LAK": {"oxide_edges_nearest_the_defect_in_the_clean_stack_eV": {"valence": -2.86, "conduction": 1.42}, "bader_charges": {"Cl301": -0.77, "Ti104": 2.1, "Ti103": 2.12, "Ti85": 1.89, "Ti111": 2.07, "Ti112": 2.06}, "their_changes_from_the_clean_stack": {"Ti104": -0.03, "Ti103": -0.03, "Ti85": -0.09, "Ti111": -0.03, "Ti112": -0.05}, "spin_on_the_near_atoms_muB": 0.0, "shift_of_the_oxide's_bands_eV_by_distance_from_that_interface": {"4 Å": -0.07, "8 Å": -0.07, "11 Å": -0.05, "14 Å": -0.03, "18 Å": -0.02}}, "r²SCAN": {"oxide_edges_nearest_the_defect_in_the_clean_stack_eV": {"valence": -2.76, "conduction": 1.39}, "bader_charges": {"Cl301": -0.75, "Ti104": 2.05, "Ti103": 2.07, "Ti85": 1.82, "Ti111": 2.01, "Ti112": 2.0}, "their_changes_from_the_clean_stack": {"Ti104": -0.03, "Ti103": -0.03, "Ti85": -0.09, "Ti111": -0.03, "Ti112": -0.05}, "spin_on_the_near_atoms_muB": 0.0, "shift_of_the_oxide's_bands_eV_by_distance_from_that_interface": {"4 Å": -0.07, "8 Å": -0.07, "11 Å": -0.05, "14 Å": -0.03, "18 Å": -0.02}}, "PBEsol": {"oxide_edges_nearest_the_defect_in_the_clean_stack_eV": {"valence": -2.41, "conduction": 1.18}, "bader_charges": {"Cl301": -0.72, "Ti104": 1.94, "Ti103": 1.96, "Ti85": 1.72, "Ti111": 1.9, "Ti112": 1.89}, "their_changes_from_the_clean_stack": {"Ti104": -0.02, "Ti103": -0.03, "Ti85": -0.08, "Ti111": -0.03, "Ti112": -0.05}, "spin_on_the_near_atoms_muB": 0.0, "shift_of_the_oxide's_bands_eV_by_distance_from_that_interface": {"4 Å": -0.07, "8 Å": -0.07, "11 Å": -0.05, "14 Å": -0.03, "18 Å": -0.02}}}, "run_times": ["search of the defect's forms with the learned potential PET-MAD (300 atoms): 236 s on 16 vCPUs (AMD EPYC).", "relaxation with r²SCAN, 6 runs (300 atoms): 106 to 886 s each on 16 vCPUs (AMD EPYC, AMD EPYC 9755, AMD EPYC 9R45, Intel Xeon 6975P-C).", "single point with r²SCAN, 4 runs (300 atoms): 220 to 1,802 s each on 32 vCPUs (AMD EPYC, AMD EPYC 9755).", "relaxations with a learned potential, and not DFT (300 atoms): 8 s on one shared H100.", "relaxation with r²SCAN (300 atoms): 20 s on one H100.", "single point with HSE06 (300 atoms): 459 s on one H200.", "run in the DFT code that needed a larger machine (300 atoms): 5,646 s on 60 vCPUs (Intel Xeon).", "single point with HSE06 (300 atoms): 311 s on one H100.", "single point with LAK, 2 runs (300 atoms): 577 to 1,846 s each on 32 vCPUs (AMD EPYC, AMD EPYC 9755).", "single point with PBEsol, 2 runs (300 atoms): 418 to 1,026 s each on 32 vCPUs (AMD EPYC, AMD EPYC 9755)."]}